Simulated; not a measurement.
{"formula": "RbInPaCl6", "space_group": "P-31c", "property": "magnetic ground state among collinear orders", "method": {"name": "r²SCAN+rVV10", "program": "dft", "known_error": "On compounds of Ce, Yb and the actinides in our tests, it told rightly whether a magnet has a net moment or is an antiferromagnet in 29 of 41, and gave moments to 30 of 43 that have no magnetic order. Its competing phases and elements may have used any of our builds. Put on one zero, their energies agreed within 0.13 meV per atom in nine of ten, but about one magnetic run in fifty ended in another state."}, "notes": ["The moments are spins alone, and a site's is that within a sphere whose radius is about 0.4 of its atom's shortest bond.", "The values with spin–orbit coupling rest on a further run, with no atom moved and the spins started along c. All the others leave it out.", "Few compounds of Pa have been made, so a missing competing phase is likelier than usual.", "A partly filled 5f shell has several states in r²SCAN, and a calculation can end in one that is up to 0.1 eV per atom above the lowest, with another gap and another ranking of the magnetic orders.", "The moments on protactinium are the spins alone, without the orbital moment, which opposes the spin and is usually as large or larger. The real moments on protactinium, and their order, may be quite different, or they may vanish.", "r²SCAN puts the filled 5f levels of protactinium too high and the empty ones too low, so the real gap may be much wider than r²SCAN's, as it was by 1.5 to 2 eV in our tests of three dioxides.", "With spin–orbit coupling a gap in r²SCAN+rVV10 is usually too narrow, so it needn't be nearer the real one than the gap without."], "caution": "Some of these results are doubtful; see the notes after them.", "structure": {"cell": {"a": 7.936, "c": 11.269}, "sites": [["Rb", "2c", "1/3", "2/3", 0.25], ["In", "2b", 0, 0, 0], ["Pa", "2d", "2/3", "1/3", 0.25], ["Cl", "12i", 0.0595, 0.3865, 0.6184]], "relaxed_in": "r²SCAN+rVV10", "starting_structure": "a calculated one from the Alexandria database"}, "values": {"magnetic_order": "ferromagnetic", "kind_of_order_is_decided_in_this_method": false, "net_moment_μB_per_formula_unit": 1.0, "magnetisation_T": 0.038, "site_moments_μB": {"Pa": 0.93}, "with_spin_orbit": {"sizes_of_spin_moments_μB": {"Pa": 0.86}, "net_spin_moment_μB_per_formula_unit": 0.93}, "without_it_on_the_same_k_points": {"sizes_of_spin_moments_μB": {"Pa": 0.93}, "net_spin_moment_μB_per_formula_unit": 1.0}, "list_of_orders": [{"order": "spins opposed in 1/3 of the Pa–Pa pairs at 7.26 Å", "energy_meV_per_magnetic_atom": -0.1}, {"order": "spins opposed in all of the Pa–Pa pairs at 7.26 Å", "energy_meV_per_magnetic_atom": 0.0}, {"order": "spins opposed in half of the Pa–Pa pairs at 7.26 Å", "energy_meV_per_magnetic_atom": 0.0}, {"order": "spins opposed in 2/3 of the Pa–Pa pairs at 7.26 Å", "energy_meV_per_magnetic_atom": 0.0}, {"order": "parallel spins", "energy_meV_per_magnetic_atom": 0}]}, "ground_state": {"method": "r²SCAN+rVV10", "program": "dft", "energy_above_hull_meV_per_atom": 41}, "notes_on_the_results": {"notes": ["By their coarse meshes of k-points, the list's energies can be several meV off.", "The magnetic order is undecided, since the lowest states are too close to rank with confidence. One of them has opposed spins and no net moment, and the values are for another. The spins lie 7.3 Å or more apart and hardly couple, so they would be paramagnetic at all but the lowest temperatures.", "This is the lowest state found from nine collinear starts. The list's distances and energies, per Pa, are from rougher runs with fewer k-points, on the structure relaxed from parallel spins. The differences below zero are too small for those runs to tell, and the lowest had no final run. The list leaves out the state without moments, which lies at +604."]}}